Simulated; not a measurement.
{"formula": "HfCoSb", "space_group": "F-43m", "property": "the elastic constants, and the bulk, shear and Young's moduli", "method": {"name": "small strains, starting from the crystal as relaxed in vdW-DF-cx", "program": "VASP 6.6.1", "run_in": "vdW-DF-cx", "as_run": ["VASP strained the relaxed crystal, in vdW-DF-cx."], "in_general": "The cell is strained slightly along each independent direction, its atoms are relaxed, and the elastic constants are read from the stresses, in the ground state's own method and magnetic order. The moduli are Hill's means for a dense polycrystal at 0 K. They say how a perfect crystal gives at first, and nothing of when it yields or breaks. Our DFT code, VASP or ABINIT gives the forces and stresses, and our own scripts fit the constants to them. Outside our DFT code they also relax the atoms, and they correct VASP's stress for its cutoff."}, "notes": ["VASP strained the relaxed crystal, in vdW-DF-cx."], "values": {"bulk_modulus_in_GPa": 155, "shear_modulus_in_GPa": 88, "Young's_modulus_in_GPa": 223}, "structure": {"cell": {"a": 5.999}, "sites": [["Hf", "4a", 0, 0, 0], ["Co", "4c", 0.25, 0.25, 0.25], ["Sb", "4b", 0.5, 0.5, 0.5]], "relaxed_in": "vdW-DF-cx", "starting_structure": "a calculated one from the Open Quantum Materials Database"}, "notes_on_the_results": {"notes": ["Elastic constants in GPa (atoms relaxed under strains of about 1%): C₁₁ = 299, C₁₂ = 83.8, C₄₄ = 77.6.", "A polycrystal, by Hill's mean: bulk modulus 155 GPa, shear modulus 88.4 GPa, Young's modulus 223 GPa, Poisson's ratio 0.26."]}, "run_times": {"this_calculation": ["The learned potential PET-OMat, finite-difference Hessian to precondition DFT's relaxation, 2 runs (3 atoms): 9 to 11 s each on 4 vCPUs (AMD EPYC).", "VASP, vdW-DF-cx relaxation in a fixed cell for the elastic constants, 2 runs (3 atoms, 7×7×7 k-mesh, 2 steps): 47 to 84 s each on 16 vCPUs.", "Together these used 36 vCPU-minutes."]}}